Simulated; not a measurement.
{"material": "amorphous SiO₂", "defect": "Cu in place of Si", "method": "These results are calculated by density functional theory, in the hybrid HSE06 unless a key names another functional. The film is modelled by 6 periodic cells, with no surface, which were chosen from 12 for a low energy, a wide gap and few dangling bonds. First the learned potential PET-MAD-S 1.6 quenched them from the melt at about 80 K/ps, with springs to keep hot anions from pairing. r²SCAN then aged each by keeping whichever of over 100 local disturbances lowered it, and r²SCAN+rVV10 relaxed it to zero stress. Plain r²SCAN then relaxed its atoms once more. Each site is a random Si atom of a cell. The film only relaxes about the defect, and isn't melted or annealed with it, so an impurity that was there during growth may be bonded otherwise. Our plane-wave PAW DFT code relaxed each charge at fixed volume and spin, first in r²SCAN (500 eV) from distorted starts and from the neighbouring charges' structures, and then in HSE06 (450 eV) from the best of those, at the k-point (¼, ¼, ¼), with Γ too for the band edges. Spin–orbit coupling and zero-point motion are left out. Charged cells have Kumagai and Oba's correction, and vertical levels that of Gake et al., both in our own code, with the film's dielectric constants from perturbation theory in r²SCAN, at Γ in one to three of its cells.", "known_error": "In our tests, mostly on vacancies, H and main-group guests in oxides and nitrides, a site's thermodynamic level in HSE06 moved by 0.05 eV in VASP at the same structures (root mean square), by 0.2 in a cell four times as large, and by 0.2 with 60% more starts, which moved a mean of six sites by 0.1. Most hardly moved, and a few by 1 eV or more. Those starts moved HSE06's vertical levels by 0.4 eV, and formation energies in both HSE06 and r²SCAN by 0.2, apart from two sites in Si₃N₄. Where we compared them, HSE06's gaps of such cells lay from about 1.5 eV under measured ones (SiO₂ and AlN) to about 1 over (Nb₂O₅), so whether a level near an edge is in a real film's gap isn't settled.", "check_against_measurements": "In HSE06, eleven vertical levels in amorphous oxides were 0.9 eV from measured absorption, photoemission and detrapping energies (root mean square), which misses our bar of 0.6, though an absorption also has the attraction that these leave out. The error in a change was 1.2 eV, against 2.1 for predicting none. HSE06's thermodynamic levels in two silicate glasses failed against redox potentials in melts: under 80% of pairs were in order, and changes were worse than predicting none. A melt compensates each charge and these cells don't, and the errors follow the defect's charge, by about 1 eV for each unit.", "warnings": ["Some of these results are doubtful; see the notes after them."], "definitions": "A level is the Fermi level at which two relaxed charges are equal in energy, whatever barrier lies between them. A vertical level keeps the atoms of its first charge, and has no attraction between electron and hole. Each method's edges are its own highest filled and lowest empty levels of the same cell with nothing added. They can be tail states, and they and the film's own traps can lie on the miscoordinated atoms that a fast quench leaves. U is the level at which a charge gains an electron less that at which it loses one. It is given only at sites where every carrier is on or beside the defect, and the spin on the Cu changes in both steps with no bond between anions made or broken, so its mean needn't be the difference of the mean levels. A carrier counts as spread if under about half of it lies in a sphere of 15 atoms' volume. So small a cell can't hold a shallow, hydrogen-like state. A state with no unpaired electron is spin-restricted. Each method has its own state of each charge, which is the lowest that it found, except that one with a spread carrier has to be 0.7 eV lower to count, and one with a carrier trapped elsewhere 0.5 eV. Charges that weren't tried can be lower, as the film itself can trap further carriers. A bond is any contact within 0.45 Å of the covalent radii's sum that no third atom bridges at over 80°. Formation energies have the Fermi level at the method's own valence edge, and exchange atoms with fcc Cu and Si. They leave out what the glass itself gained, where undoing the defect shows a gain. If the Cu held all the change, its formal valence would be the charge plus 4. An atom's spin or share is that in its Voronoi cell.", "charges_tried": ["0", "−1", "−2"], "charges_left_out_as_too_large_for_the_cell": ["−3"], "site": "4 of 6", "place_angstrom": [9.32, 2.41, 6.65], "bonds_of_the_Si_that_was_there_in_r2scan": "O at 1.59, O at 1.63, O at 1.63, O at 1.64 Å", "the_host_cells_atoms_by_number_of_bonds_in_r2scan": {"O": {"2": 72}, "Si": {"4": 36}}, "structure_before_relaxing_made_from_the_r2scan_host": {"lattice_angstrom": [[11.41, 0.223, 0.147], [0.223, 12.046, -0.093], [0.147, -0.094, 12.041]], "positions_angstrom": {"O1": [6.45, 6.72, 9.76], "O2": [2.23, 5.91, 9.3], "O3": [4.02, 2.93, 5.45], "O4": [10.4, 8.56, 7.47], "O5": [5.74, 7.65, 3.22], "O6": [7.11, 5.96, 4.76], "O7": [0.32, 7.21, 5.34], "O8": [8.82, 6.35, 10.98], "O9": [1.37, 2.46, 5.57], "O10": [2.19, 7.84, 0.59], "O11": [10.82, 7.59, 9.81], "O12": [8.54, 3.82, 3.38], "O13": [9.56, 9.75, 0.67], "O14": [0.62, 6.13, 2.06], "O15": [2.11, 3.49, 10.1], "O16": [2.99, 0.72, 0.73], "O17": [9.32, 1.79, 11.4], "O18": [7.53, 3.39, 10.34], "O19": [2.1, 5.39, -0.1], "O20": [8.38, 8.29, 9.2], "O21": [4.98, 0.57, 4.84], "O22": [0.73, 9.84, 1.33], "O23": [10.17, 10.09, 9.67], "O24": [11.16, 5.97, 7.54], "O25": [3.62, 11.52, 2.97], "O26": [10.0, 3.88, 6.52], "O27": [7.49, 8.54, 4.92], "O28": [10.43, 8.42, 2.69], "O29": [8.2, 3.86, 0.78], "O30": [3.13, 5.92, 2.19], "O31": [2.86, -0.24, 10.22], "O32": [2.95, 11.1, 7.57], "O33": [11.42, 5.29, 10.76], "O34": [10.65, 7.32, 0.34], "O35": [8.27, 2.16, 5.46], "O36": [7.47, 8.48, 11.68], "O37": [3.11, 10.21, 0.08], "O38": [9.35, 5.94, 2.15], "O39": [6.85, 1.59, 12.06], "O40": [8.44, 2.44, 8.03], "O41": [0.8, 11.22, 8.96], "O42": [5.89, 10.27, 3.75], "O43": [2.76, 7.3, 4.4], "O44": [5.35, 11.64, 11.32], "O45": [9.19, 6.81, 5.99], "O46": [11.1, 11.71, 11.49], "O47": [2.26, 4.69, 4.49], "O48": [6.73, 4.58, 8.16], "O49": [2.59, 4.38, 7.09], "O50": [1.54, 11.88, 5.49], "O51": [7.61, 9.15, 2.22], "O52": [5.39, 0.44, 1.81], "O53": [3.8, 2.08, 2.99], "O54": [6.28, 2.6, 3.87], "O55": [11.81, 1.99, 10.95], "O56": [10.29, 11.2, 2.79], "O57": [11.46, 3.49, 8.66], "O58": [3.84, 10.42, 5.31], "O59": [6.74, 5.4, 2.25], "O60": [1.11, 9.35, 10.81], "O61": [11.14, 1.33, 4.03], "O62": [2.44, 7.03, 6.97], "O63": [10.72, 1.42, 1.46], "O64": [1.68, 9.3, 5.96], "O65": [4.7, 5.42, 4.09], "O66": [1.8, 1.4, 8.53], "O67": [9.22, 4.8, 8.84], "O68": [4.54, 5.96, 8.07], "O69": [8.6, 1.27, 3.06], "O70": [7.46, 11.13, 0.4], "O71": [6.77, 7.05, 7.12], "O72": [10.57, 1.37, 6.57], "Si73": [7.89, 2.45, 3.93], "Si74": [8.23, 4.77, 2.11], "Si75": [3.82, 0.72, 2.11], "Si76": [6.12, 0.23, 0.39], "Si77": [1.97, 6.35, 1.17], "Si78": [8.0, 2.65, 11.69], "Si79": [2.95, 5.78, 7.85], "Si80": [3.76, 11.54, 11.54], "Si81": [0.41, 1.15, 5.37], "Si82": [2.25, 11.88, 8.77], "Si83": [7.95, 3.77, 8.85], "Si84": [1.83, 7.72, 5.65], "Si85": [2.46, 10.69, 6.08], "Si86": [10.61, 7.2, 6.61], "Si87": [1.05, 2.46, 9.49], "Si88": [10.56, 6.99, 1.92], "Si89": [4.66, 11.19, 4.19], "Si90": [10.52, 4.55, 7.9], "Si91": [2.54, 3.59, 5.66], "Si92": [7.95, 9.63, 0.71], "Si93": [9.93, 8.66, 9.0], "Si94": [10.43, 6.55, 10.97], "Si95": [10.15, 0.79, 2.86], "Si96": [11.5, 10.68, 10.33], "Si97": [10.6, 9.87, 1.92], "Si98": [6.05, 6.09, 3.54], "Si99": [10.74, 1.23, 11.89], "Si100": [1.75, 9.32, 0.18], "Si101": [3.17, 5.84, 3.8], "Si102": [6.7, 8.92, 3.54], "Si103": [7.73, 7.46, 10.43], "Si104": [1.66, 4.98, 10.49], "Si105": [4.8, 2.09, 4.31], "Si106": [7.63, 7.13, 5.74], "Si107": [6.13, 6.09, 8.27], "Cu108": [9.32, 2.41, 6.65]}}, "gap_in_hse06_ev": 7.47, "gap_in_r2scan_ev": 6.37, "levels": [{"charges": "0/−1", "above_valence_edge_in_hse06_ev": 2.14, "below_conduction_edge_in_hse06_ev": 5.33, "above_valence_edge_in_r2scan_ev": 1.64, "notes_on_hse06": ["Here the spin changes on the atoms beside the Cu, and hardly on the Cu itself."]}, {"charges": "−1/−2", "above_valence_edge_in_hse06_ev": 4.71, "below_conduction_edge_in_hse06_ev": 2.76, "above_valence_edge_in_r2scan_ev": 4.36}], "vertical_levels": [{"from_charge": "0", "to_charge": "−1", "above_valence_edge_in_hse06_ev": 3.65, "below_conduction_edge_in_hse06_ev": 3.82}, {"from_charge": "−1", "to_charge": "0", "above_valence_edge_in_hse06_ev": 1.18, "below_conduction_edge_in_hse06_ev": 6.29}, {"from_charge": "−1", "to_charge": "−2", "above_valence_edge_in_hse06_ev": 5.78, "below_conduction_edge_in_hse06_ev": 1.69}, {"from_charge": "−2", "to_charge": "−1", "above_valence_edge_in_hse06_ev": 3.7, "below_conduction_edge_in_hse06_ev": 3.77}], "states_in_hse06": [{"charge": "0", "unpaired_electrons": 3, "carriers": "on or beside the defect", "lowest_of_the_charges_tried_at_fermi_levels": "below 2.14 eV", "formation_energy_in_r2scan_ev": 10.1, "bonds_of_the_added_Cu": "O at 1.77, O at 1.78, O at 1.87, O at 1.96 Å", "atoms_with_most_spin": [{"atom": "Cu108", "spin": 1.04}, {"atom": "O72", "spin": 0.68, "from_the_added_atom_angstrom": 2.0, "bonds": "Si at 1.66, Cu at 1.96 Å"}, {"atom": "O26", "spin": 0.58, "from_the_added_atom_angstrom": 1.9, "bonds": "Si at 1.65, Cu at 1.87 Å"}, {"atom": "O35", "spin": 0.3, "from_the_added_atom_angstrom": 1.8, "bonds": "Si at 1.60, Cu at 1.77 Å"}], "other_minima": [{"uncorrected_energy_over_this_in_hse06_ev": 0.03, "unpaired_electrons": 1}, {"uncorrected_energy_over_this_in_hse06_ev": 0.11, "unpaired_electrons": 1}, {"uncorrected_energy_over_this_in_hse06_ev": 0.15, "unpaired_electrons": 3}], "unpaired_electrons_tried_in_either_method": [1, 3], "starts": {"HSE06": 6, "r²SCAN": 14}, "largest_force_ev_per_angstrom": 0.043, "relaxed_positions_of_atoms_that_moved_over_0.15_angstrom": {"O1": [6.35, 6.9, 9.85], "O4": [10.39, 8.31, 7.51], "O6": [6.96, 5.97, 4.91], "O12": [8.48, 3.77, 3.63], "O17": [9.5, 2.11, 11.39], "O18": [7.49, 3.6, 10.58], "O23": [10.26, 10.1, 9.46], "O24": [11.08, 5.67, 7.44], "O25": [3.7, 11.45, 2.84], "O26": [10.03, 3.4, 6.57], "O29": [8.24, 3.83, 1.01], "O31": [3.07, -0.38, 10.08], "O34": [10.44, 7.21, 0.43], "O35": [8.02, 1.7, 5.44], "O38": [9.4, 5.89, 2.43], "O39": [7.07, 1.52, 12.04], "O40": [7.87, 2.34, 8.3], "O45": [9.12, 6.66, 6.01], "O46": [10.87, 11.76, 11.35], "O48": [6.58, 4.71, 8.38], "O50": [1.58, 11.9, 5.31], "O55": [12.01, 1.86, 11.01], "O57": [11.43, 3.32, 8.78], "O58": [3.78, 10.34, 5.18], "O59": [6.79, 5.42, 2.39], "O64": [1.55, 9.32, 5.84], "O66": [1.99, 1.41, 8.57], "O67": [9.14, 4.59, 8.75], "O68": [4.46, 6.14, 8.1], "O72": [10.77, 1.31, 6.64], "Si74": [8.25, 4.73, 2.35], "Si78": [8.09, 2.75, 11.81], "Si80": [3.87, 11.49, 11.46], "Si83": [7.74, 3.79, 9.0], "Si86": [10.56, 6.98, 6.62], "Si90": [10.46, 4.25, 7.91], "Si107": [6.04, 6.23, 8.38], "Cu108": [8.93, 1.93, 6.93]}}, {"charge": "−1", "unpaired_electrons": 2, "carriers": "on or beside the defect", "lowest_of_the_charges_tried_at_fermi_levels": "above 2.14 eV and below 4.71 eV", "formation_energy_in_r2scan_ev": 11.74, "correction_included_in_hse06_ev": 0.39, "bonds_of_the_added_Cu": "O at 1.81, O at 1.82, O at 1.85, O at 1.87 Å", "atoms_with_most_spin": [{"atom": "Cu108", "spin": 1.09}, {"atom": "O26", "spin": 0.29, "from_the_added_atom_angstrom": 1.9, "bonds": "Si at 1.60, Cu at 1.87 Å"}, {"atom": "O35", "spin": 0.23, "from_the_added_atom_angstrom": 1.8, "bonds": "Si at 1.58, Cu at 1.81 Å"}, {"atom": "O72", "spin": 0.18, "from_the_added_atom_angstrom": 1.8, "bonds": "Si at 1.59, Cu at 1.82 Å"}], "other_minima": [{"uncorrected_energy_over_this_in_hse06_ev": 0.51, "unpaired_electrons": 0}], "unpaired_electrons_tried_in_either_method": [0, 2], "starts": {"HSE06": 3, "r²SCAN": 17}, "largest_force_ev_per_angstrom": 0.023, "relaxed_positions_of_atoms_that_moved_over_0.15_angstrom": {"O1": [6.37, 6.86, 9.82], "O6": [7.0, 5.98, 4.86], "O12": [8.5, 3.82, 3.58], "O17": [9.41, 2.0, 11.38], "O18": [7.48, 3.6, 10.53], "O24": [11.1, 5.81, 7.51], "O26": [9.98, 3.68, 6.5], "O29": [8.22, 3.83, 0.96], "O31": [2.99, -0.3, 10.14], "O35": [7.98, 1.92, 5.56], "O38": [9.38, 5.92, 2.32], "O40": [8.09, 2.36, 8.28], "O46": [10.95, 11.74, 11.41], "O48": [6.62, 4.67, 8.32], "O50": [1.77, 11.91, 5.27], "O72": [10.77, 1.08, 6.52], "Si74": [8.24, 4.74, 2.29], "Si83": [7.83, 3.77, 8.95], "Si90": [10.42, 4.37, 7.87], "Cu108": [9.23, 2.0, 6.86]}}, {"charge": "−2", "unpaired_electrons": 1, "carriers": "on or beside the defect", "lowest_of_the_charges_tried_at_fermi_levels": "above 4.71 eV", "formation_energy_in_r2scan_ev": 16.1, "correction_included_in_hse06_ev": 1.63, "bonds_of_the_added_Cu": "O at 1.89, O at 1.90, O at 1.94, O at 1.99 Å", "atoms_with_most_spin": [{"atom": "Cu108", "spin": 0.8}], "unpaired_electrons_tried_in_either_method": [1], "starts": {"HSE06": 1, "r²SCAN": 13}, "largest_force_ev_per_angstrom": 0.024, "relaxed_positions_of_atoms_that_moved_over_0.15_angstrom": {"O1": [6.34, 6.9, 9.84], "O6": [6.99, 5.99, 4.9], "O12": [8.46, 3.76, 3.62], "O17": [9.43, 2.02, 11.42], "O18": [7.49, 3.62, 10.56], "O24": [11.09, 5.85, 7.59], "O25": [3.7, 11.41, 2.87], "O26": [10.05, 3.67, 6.49], "O29": [8.22, 3.83, 0.98], "O31": [3.04, -0.34, 10.09], "O34": [10.46, 7.23, 0.41], "O35": [7.99, 1.64, 5.44], "O38": [9.39, 5.88, 2.39], "O40": [7.96, 2.35, 8.26], "O46": [10.94, 11.74, 11.4], "O48": [6.62, 4.7, 8.37], "O50": [1.78, 11.9, 5.17], "O54": [6.23, 2.53, 3.71], "O55": [11.94, 1.9, 10.96], "O58": [3.89, 10.3, 5.24], "O68": [4.47, 6.11, 8.1], "O69": [8.65, 1.33, 2.92], "O72": [10.83, 1.0, 6.58], "Si73": [7.85, 2.28, 4.04], "Si74": [8.24, 4.7, 2.35], "Si83": [7.82, 3.74, 8.95], "Si85": [2.48, 10.69, 5.93], "Si86": [10.57, 7.06, 6.67], "Si90": [10.42, 4.35, 7.84], "Si107": [6.06, 6.19, 8.37], "Cu108": [9.22, 1.92, 6.91]}}], "notes_on_the_results": {"warnings": ["HSE06 often shares a hole between two O in silica, as at five of our six sites of Al there, where spin resonance finds it on one."]}}